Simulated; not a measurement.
{"formula": "TaPd3", "space_group": "I4/mmm", "property": "relaxed structure and ground state", "method": {"name": "r²SCAN", "program": "dft", "spin_orbit_shift_from": {"band gap": "r²SCAN+SOC", "formation energy": "r²SCAN+SOC"}, "in_general": "The crystal is relaxed with density functional theory in a plane-wave PAW code, using r²SCAN, a meta-GGA functional, with spin. DFT starts from a learned potential's guess (PET-MAD or PET-OMat) where that lies near the starting structure, and from the starting structure too where the guess goes far. A few collinear magnetic orders are tried wherever a moment survives, and the relaxation keeps the starting symmetry unless such an order lowers it. All this is at 0 K, for perfectly ordered crystals, without zero-point energy, spin–orbit coupling, a Hubbard U or long-range dispersion forces."}, "structure": {"cell": {"a": 3.894, "c": 8.007}, "sites": [["Ta", "2a", 0, 0, 0], ["Pd", "2b", 0, 0, 0.5], ["Pd", "4d", 0, 0.5, 0.25]], "relaxed_in": "r²SCAN", "starting_structure": "a measured one from the Crystallography Open Database", "before_relaxation": {"space_group": "I4/mmm", "cell": {"a": 3.88, "c": 7.978}, "sites": [["Ta", "2a", 0, 0, 0], ["Pd", "2b", 0, 0, 0.5], ["Pd", "4d", 0, 0.5, 0.25]]}}, "values": {"volume_Å3_per_atom": 15.18, "density_g_per_cm3": 13.68, "formation_energy_eV_per_atom": -0.481, "cohesive_energy_eV_per_atom": 5.55, "band_gap_eV": 0.0, "formation_energy_with_spin_orbit_eV_per_atom": -0.483, "band_gap_with_spin_orbit_eV": 0.0, "magnetic_order": "none"}, "measured": ["Measured at an unlisted temperature: a = 3.880 Å and c = 7.978 Å (Transactions of the Metallurgical Society of AIME 227, 1028, 1963; COD 1523443). The relaxed volume is 1.1% larger."], "notes_on_the_results": {"notes": ["Relaxed TaPd₃: space group I4/mmm, 4 atoms in the primitive cell, 15.18 Å³ per atom, 13.68 g/cm³", "Neighbours: Ta has 12 Pd (4 at 2.75 and 8 at 2.79 Å) [cuboctahedron]. Pd1 has 4 Ta at 2.75 Å and 8 Pd at 2.79 Å [cuboctahedron]. Pd2 has 8 Pd (4 at 2.75 and 4 at 2.79 Å) and 4 Ta at 2.79 Å [cuboctahedron]. The shortest Ta–Ta distance is 3.89 Å.", "Formation energy: −0.481 eV per atom, from bcc Ta (space group Im-3m) and fcc Pd (space group Fm-3m, ferromagnetic in r²SCAN, unlike the real metal; the moments lower it by about 10 meV per atom).", "Magnetism: no moments. No lower state came from starting with parallel or opposed spins.", "Band gap (r²SCAN): none, so it is a metal. The density of states at the Fermi level, averaged over about 0.1 eV, is 0.33 per eV per atom.", "In r²SCAN it is a metal with spin–orbit coupling and without it. The coupling hardly changes the density of states at the Fermi level.", "In r²SCAN the coupling lowers the formation energy by 0.002 eV per atom, to −0.483."]}, "run_times": {"this_calculation": ["r²SCAN single point, 8 runs: from 3 s (4 atoms, 600 k-points, light settings) to 12 s (8 atoms, 300 k-points, spin-polarised, light settings) on 4 vCPUs, summing to 55 s.", "r²SCAN relaxation (4 atoms, 600 k-points, 3 steps): 6 s on 4 vCPUs (Intel Xeon 6975P-C).", "r²SCAN relaxation (4 atoms, 3,456 k-points, 4 steps): 12 s on 16 vCPUs (AMD EPYC).", "r²SCAN single point with band energies (4 atoms, 800 k-points, bands at 301 k-points): 5 s on 4 vCPUs (AMD EPYC 9R45).", "r²SCAN single point with density of states (4 atoms, 3,087 k-points): 13 s on 4 vCPUs (Intel Xeon 6975P-C).", "r²SCAN+SOC single point with density of states (4 atoms, 3,087 k-points): 3 s on one H100 GPU.", "Together these used 8.5 vCPU-minutes and 3 s of an H100."]}}